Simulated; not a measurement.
{"formula": "RuBr4", "space_group": "P2/m", "property": "electric field gradients and quadrupole couplings", "method": {"name": "r²SCAN+rVV10", "program": "dft", "known_error": "In our tests on 74 crystals, none a known magnet or with a U, 83 quadrupole couplings lay typically 10% from the measured ones, but small ones can be far off, and in four salts with nearly degenerate d orbitals Fe's Mössbauer splittings were mostly 1.6 to 3 times too large."}, "notes": ["The gradients are for atoms at rest. Vzz is the tensor's principal value of largest size. A coupling is the size of eQVzz/h, for the isotope's tabulated quadrupole moment Q (Stone, IAEA, INDC(NDS)-0833, 2021). A site's number counts its element's sites in the structure's order.", "The remaining notes are on the crystal's structure and ground state.", "Without a U, the gap in r²SCAN+rVV10 of a compound with moments on an open d shell can be several times too narrow.", "r²SCAN+rVV10 can choose the wrong magnetic order, or give one to a crystal that really has none."], "caution": "The crystal's structure or ground state is in some doubt; see the notes after the results.", "values": {"sites": {"Ru": {"Vzz_1e21_V_per_m2": 6.34, "asymmetry": 0.43, "isotope": "101Ru", "quadrupole_coupling_size_MHz": 70.5, "highest_NQR_line_MHz": 20.5}, "Br1": {"Vzz_1e21_V_per_m2": 29.4, "asymmetry": 0.02, "Vzz_axis": "towards a neighbouring Ru", "isotope": "79Br", "quadrupole_coupling_size_MHz": 219, "highest_NQR_line_MHz": 110}, "Br2": {"Vzz_1e21_V_per_m2": -40.1, "asymmetry": 0.29, "Vzz_axis": "at 90° to its shortest bond (to Ru)", "isotope": "79Br", "quadrupole_coupling_size_MHz": 300, "highest_NQR_line_MHz": 152}}}, "structure": {"cell": {"a": 5.875, "b": 3.715, "c": 6.222, "beta": 92.31}, "sites": [["Ru", "1a", 0, 0, 0], ["Br", "2m", 0.262, 0, 0.3092], ["Br", "2n", 0.2226, 0.5, 0.8332]], "relaxed_in": "r²SCAN+rVV10", "starting_structure": "a calculated one from the Alexandria database"}, "ground_state": {"method": "r²SCAN+rVV10", "program": "dft", "energy_above_hull_meV_per_atom": 0, "magnetic_order": "antiferromagnetic"}, "notes_on_the_results": {"notes": ["By Löwdin's projections, Br1's p orbital along the axis of Vzz holds 1.58 electrons, and the two across it 1.83 each on average; Br2's p orbital along the axis of Vzz holds 1.92 electrons, and the two across it 1.62 each on average. These counts move charge from anions to cations, so they compare only between sites with like neighbours, and to about 0.03 electron. In our tests such counts followed large changes of a gradient, but not always those of about 10%.", "The gradients are those of the magnetic state, whose order, uneven filling of the orbitals or slight distortion can give a site a gradient or an asymmetry that the structure's symmetry forbids. Where it makes a site's atoms differ, the largest is given. Vzz runs from −40.1 to −37.8 at Br2. An NQR line leaves out the hyperfine field of that order, which would split it.", "The remaining notes are on the crystal's structure and ground state.", "In its magnetic order, a distortion shifts atoms by up to 0.01 Å, which is averaged out in the structure that is given.", "The ground state leaves out spin–orbit coupling, which is strong on Ru, and can change or remove the moments, and with them the order and any gap."]}, "run_times": {"this_property": ["r²SCAN+rVV10 single point with electric field gradients (20 atoms, 80 k-points, spin-polarised): 40 s on 16 vCPUs (Intel Xeon).", "r²SCAN+rVV10 single point (20 atoms, 80 k-points, spin-polarised): 67 s on 16 vCPUs (Intel Xeon).", "Together these used 29 vCPU-minutes."]}}